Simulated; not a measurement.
{"formula": "PrOF", "space_group": "R-3m", "property": "Bader charges", "method": {"name": "r²SCAN, with Bader's analysis of the density", "program": "our DFT code", "known_error": "In our tests on ten compounds of lanthanides with 4f in the core, our DFT code's charge on the lanthanide was 0.03 to 0.08 e higher than VASP's, and no other element's differed by more."}, "notes": ["A Bader charge is not an oxidation state: in a salt it's usually smaller, and in an alloy it also counts how the atoms share the space.", "Our own script averages the atoms' charges, and gives any maximum of the density on a bond between two like atoms of a non-metal or metalloid to those atoms.", "The remaining notes are on the crystal's structure and ground state.", "Pr is calculated as trivalent, with its 4f electrons held in the core, so their moment and levels are left out. Its PAW file is pslibrary's, regenerated with an added f projector that was set by agreement with VASP.", "Pr's filled 4f level can really lie above the anions' bands, and narrow the gap greatly.", "The gap in r²SCAN is usually too narrow, unless a real 4f level lies inside it."], "values": {"mean_charges_e": {"Pr": 2.28, "O": -1.42, "F": -0.86}, "mean_basin_volumes_Å3": {"Pr": 17.0, "O": 15.5, "F": 13.8}}, "structure": {"cell": {"a": 4.009, "c": 19.956}, "sites": [["Pr", "6c", 0, 0, 0.2421], ["O", "6c", 0, 0, 0.1217], ["F", "6c", 0, 0, 0.3698]], "relaxed_in": "r²SCAN", "starting_structure": "a calculated one from the Materials Project"}, "ground_state": {"method": "r²SCAN", "program": "our DFT code", "energy_above_hull_meV_per_atom": 0, "magnetic_order_without_4f_moments": "none"}, "run_times": {"this_property": ["Our DFT code, r²SCAN single point with Bader charges (6 atoms, 500 k-points): 7 s on 4 vCPUs (Intel Xeon)."]}}